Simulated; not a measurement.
{"formula": "Mn2Rh4Ir3", "space_group": "C2/m", "property": "plasma frequency and Fermi velocity", "method": {"name": "r²SCAN", "program": "The DFT code and BoltzTraP2 26.3.1", "known_error": "In our tests on 28 metals, its plasma frequencies missed the measured ones by 13% in the median and were mostly too high, most of all in the magnets Fe and FeSn, at 1.7 and 2.6 times the measured."}, "notes": ["BoltzTraP2 interpolated the bands from 13376 irreducible k-points. The sums over the Fermi surface are at 300 K, without spin–orbit coupling. The plasma frequency is Drude's, unscreened. All electrons are taken to have one mean free path λ, which isn't calculated. Correlations that make electrons heavier are left out.", "These are the figures of the magnetic order that is given, and can change much with that order.", "The remaining notes are on the crystal's structure and ground state.", "r²SCAN can give a metal moments that are too large, or that the real one lacks, and can choose the wrong order."], "values": {"plasma_frequency_eV": 3.04, "rms_fermi_velocity_1e5_m_per_s": 2.26, "resistivity_times_mean_free_path_1e-16_ohm_m2": 13.1, "lowest_plasma_frequency_eV": 2.68, "highest_plasma_frequency_eV": 3.34, "resistivity_times_mean_free_path_along_best_axis_1e-16_ohm_m2": 10.8, "resistivity_times_mean_free_path_along_worst_axis_1e-16_ohm_m2": 16.6}, "structure": {"cell": {"a": 8.518, "b": 3.817, "c": 8.071, "beta": 108.54}, "sites": [["Mn", "4i", 0.3346, 0, 0.779], ["Rh", "4i", -0.0017, 0, 0.3306], ["Rh", "4i", 0.3341, 0, 0.1108], ["Ir", "2a", 0, 0, 0], ["Ir", "4i", 0.3351, 0, 0.4492]], "relaxed_in": "r²SCAN", "starting_structure": "a calculated one from the Alexandria database"}, "ground_state": {"method": "r²SCAN", "program": "dft", "energy_above_hull_meV_per_atom": 8, "magnetic_order": "antiferromagnetic"}, "notes_on_the_results": {"notes": ["The plasma frequency is 3.34 eV along b, 3.07 at 16° from the normal to the ab plane and 2.68 at 16° from a, with a root mean square of 3.04. On their own k-mesh, these sums have 0.95 states per eV and atom at the Fermi level.", "The resistivity times λ is 10.8 × 10⁻¹⁶ Ω m² along b, 13.1 at 12° from the normal to the ab plane and 16.6 at 12° from a, with a harmonic mean of 13.1."]}, "run_times": {"this_property": ["r²SCAN single point with band energies, 72 runs (18 atoms, 350 k-points, spin-polarised): from 40 s (bands at 311 k-points) to 2.3 min (bands at 318 k-points) on 16 vCPUs, summing to 84 min.", "BoltzTraP2, band interpolation and Boltzmann transport, 4 runs (18 atoms): from 6 s (26 bands, 88 irreducible k-points) to 31 s (28 bands, 1,647 irreducible k-points) on 4 vCPUs (Intel Xeon), summing to 53 s.", "BoltzTraP2, band interpolation and Boltzmann transport, 2 runs (18 atoms, 28 bands): 2.5 min (4,663 irreducible k-points) and 9.7 min (13,376 irreducible k-points) on 32 vCPUs.", "Together these used 29 vCPU-hours."]}}